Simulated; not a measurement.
{"formula": "Ta6S", "space_group": "P-1", "property": "surface energy and work function", "of": {"face": "(0 1 -1)", "termination": "Ta, with Ta at 0.35 Å and TaS at 0.89 Å beneath it as cut"}, "method": {"name": "r²SCAN on a slab", "program": "dft", "known_error": "In our r²SCAN tests, work functions were 0.2 eV too low on average and up to 0.7 (37 faces of 16 crystals), and five elements' mean surface energies within 21% of measurement; compounds' are untested."}, "notes": ["The surface stress is rough: in our test on one face of a metal, it went from 0.8 to 1.9 N/m with the mesh and the thickness.", "The cut breaks 38.5 Ta–Ta (2.73 to 3.49 Å) and 10.3 Ta–S (2.49 to 2.53 Å) bonds per nm², for the two new faces together.", "The slab is bare and stoichiometric. A learned potential (PET-OMat) chose its cut and starting positions, from which r²SCAN relaxed it. A reconstruction may have been missed, and no other thickness was tried.", "The values leave out spin–orbit coupling."], "structure": {"cell": {"a": 5.246, "b": 7.547, "c": 7.548, "alpha": 113.9, "beta": 98.35, "gamma": 109.03}, "sites": [["Ta", "1a", 0, 0, 0], ["Ta", "1d", 0.5, 0, 0], ["Ta", "2i", 0.0022, 0.3707, 0.2949], ["Ta", "2i", 0.1498, 0.721, 0.1501], ["Ta", "2i", 0.2284, 0.0641, 0.6911], ["Ta", "2i", 0.441, 0.2262, 0.4092], ["Ta", "2i", 0.4719, 0.4248, 0.1362], ["S", "2i", 0.0734, 0.3001, 0.585]], "relaxed_in": "r²SCAN", "starting_structure": "a measured one from the Crystallography Open Database", "slab": {"atoms": 28, "thickness_A": 12.6, "surface_cell": {"a": 5.25, "b": 7.61, "gamma": 102.8}}}, "values": {"surface_energy_J_per_m2": 2.25, "work_function_eV": 3.78, "tensile_surface_stress_averaged_over_directions_N_per_m": 1.1, "outer_atoms_move_out_from_slab_middle_A": {"Ta": -0.29}}, "ground_state": {"method": "r²SCAN", "program": "dft", "energy_above_hull_meV_per_atom": 0, "magnetic_order": "none"}, "run_times": {"this_property": ["The learned potential PET-OMat, first guess at the structure, which DFT may not use (14 atoms): 12 s on 4 vCPUs (AMD EPYC).", "The learned potential PET-OMat, screening and relaxations of candidate slabs, 3 runs (at most 112 atoms): from 47 s (1 face) to 3.6 min (13 faces) on 16 vCPUs (Intel Xeon), summing to 5.2 min.", "r²SCAN relaxation in a fixed cell, 3 runs (28 atoms, 35 k-points, cell with vacuum): from 2.4 min (7 steps) to 3.0 min (5 steps) on 16 vCPUs, summing to 7.8 min.", "r²SCAN single point, 6 runs: from 30 s (14 atoms, 968 k-points) to 94 s (28 atoms, 88 k-points, cell with vacuum) on 16 vCPUs, summing to 5.4 min.", "Together these used 4.9 vCPU-hours.", "These runs were for 3 cuts of its faces together."]}}